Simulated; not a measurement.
{"formula": "Ta3Fe", "space_group": "P2_1/m", "property": "relaxed structure and formation energy", "method": {"name": "r²SCAN", "program": "our DFT code", "known_error": "On magnetic metals in our tests, it missed measured formation enthalpies by 0.08 eV per atom and volumes by 2% on average. Its competing phases and elements may have used any of our builds. Put on one zero, their energies agreed within 0.13 meV per atom in nine of ten, but about one magnetic run in fifty ended in another state."}, "notes": ["A learned potential took the relaxation's first steps, and DFT finished it. No distortion of lower symmetry was looked for, except any that an order of spins or orbitals brings, so the crystal may be unstable against one.", "The values with spin–orbit coupling rest on a further run, with no atom moved and the spins started along c. All the others leave it out. In our tests on six compounds, our DFT code and VASP differed by 0.01 eV per atom on average in the coupling's effect on the formation energy.", "The hull is built from a list of measured and predicted phases of these elements, in the same method. Most of those were relaxed by a learned potential and then loosely by DFT, which in a few left the potential's cell as it was.", "In our tests the cohesive energies of 22 transition metals missed by 0.4 eV per atom on average, and a compound carries its elements' errors in proportion.", "The states at the Fermi level are averaged over about 0.1 eV.", "A label such as Ta1 counts that element's sites, in the structure's order.", "The formation energy is relative to bcc Ta and ferromagnetic bcc Fe.", "r²SCAN puts the magnetic metals Cr, Fe and Co too low in energy beside many of their compounds, so one that has been made can seem unstable, most of all where that element is among its competing phases. In our tests, the formation energies of CoSb, Co₂P, Zr₂Co, HfCo₂, FeGe, FeSi and Cr₃Si lay about 0.1 to 0.2 eV per atom above measured ones, but those of Pt's alloys with Cr or Fe (CrPt₃, FePt, FePt₃ and Fe₃Pt) lay about as far below."], "caution": "Some of these results are doubtful; see the notes after them.", "values": {"formation_energy_eV_per_atom": 0.058, "energy_above_hull_meV_per_atom": 111, "cohesive_energy_eV_per_atom": 7.08, "band_gap_eV": 0.0, "states_at_fermi_level_per_eV_per_atom": 0.6, "unenhanced_sommerfeld_coefficient_mJ_per_K2_per_mol_of_atoms": 1.41, "density_g_per_cm3": 15.14, "volume_Å3_per_atom": 16.41, "magnetic_order": "ferromagnetic", "kind_of_order_is_decided_in_this_method": false, "net_moment_μB_per_formula_unit": 0.25, "formation_energy_with_spin_orbit_eV_per_atom": 0.046, "band_gap_with_spin_orbit_eV": 0.0, "states_at_fermi_level_with_spin_orbit_per_eV_per_atom": 0.6, "dimensions_of_bonding": 3, "is_polar": false, "nearest_neighbours_Å": {"Ta–Fe": 2.44}, "neighbours": {"Ta1": "3 Fe (1 at 2.47, 1 at 2.57 and 1 at 3.05 Å, the nearest two 74° apart) and 12 Ta at 2.98 to 3.37 Å", "Ta2": "3 Fe (1 at 2.44, 1 at 2.46 and 1 at 2.97 Å, the nearest two 76° apart) and 11 Ta at 2.82 to 3.43 Å", "Fe": "9 Ta (6 at 2.44 to 2.57 and 3 at 2.97 to 3.05 Å) and 2 Fe at 3.03 Å"}, "lowest_mixture_of_other_formulas": [{"formula": "Ta7Fe6", "space_group": "R-3m", "share_of_atoms": 0.542, "formation_energy_eV_per_atom": -0.089, "structure_is_from": "the Materials Project"}, {"formula": "Ta", "space_group": "P-42_1m", "share_of_atoms": 0.458, "formation_energy_eV_per_atom": -0.01, "lies_below_the_elements_reference": true, "structure_is_from": "the Materials Project"}], "energy_above_that_mixture_meV_per_atom": 111}, "structure": {"cell": {"a": 3.029, "b": 8.567, "c": 5.213, "beta": 103.9}, "sites": [["Ta", "2e", 0.0822, 0.25, 0.163], ["Ta", "4f", 0.3423, 0.0497, 0.7355], ["Fe", "2e", 0.775, 0.25, 0.5607]], "relaxed_in": "r²SCAN", "before_relaxation": {"source": "a calculated one from the Alexandria database", "space_group": "P2_1/m", "cell": {"a": 3.048, "b": 8.589, "c": 5.238, "beta": 103.79}, "sites": [["Ta", "2e", 0.0821, 0.25, 0.1605], ["Ta", "4f", 0.342, 0.0486, 0.7355], ["Fe", "2e", 0.7747, 0.25, 0.5602]]}}, "notes_on_the_results": {"notes": ["Another structure of this formula, one from Alexandria in space group P4/mmm, lies 66 meV per atom below the crystal. That structure has a formation energy of −0.008 eV per atom and 16.3 Å³ per atom, and is listed with 4 atoms in its primitive cell. On its own mesh of k-points, that structure's gap is zero in r²SCAN.", "The magnetic order is undecided, since the lowest states are too close to rank with confidence. DFT often gives a metal weak moments that the real one lacks, so this one's may not be real."]}, "run_times": {"relaxation_and_ground_state": ["The learned potential PET-OMat, first guess at the structure, which DFT may not use (8 atoms): 6 s on 4 vCPUs (AMD EPYC).", "Our DFT code, r²SCAN single point, 11 runs (8 atoms): from 13 s (240 k-points, light settings) to 52 s (240 k-points, spin-polarised, light settings) on 4 vCPUs (Intel Xeon), summing to 5.3 min.", "Our DFT code, r²SCAN single point, 13 runs: from 5 s (8 atoms, 252 k-points, spin-polarised, light settings) to 29 s (16 atoms, 120 k-points, spin-polarised, light settings) on 16 vCPUs, summing to 3.7 min.", "Our DFT code, r²SCAN relaxation, 5 runs: from 7 s (8 atoms, 288 k-points, 6 steps) to 99 s (16 atoms, 400 k-points, spin-polarised, 5 steps) on 16 vCPUs, summing to 2.8 min.", "Our DFT code, r²SCAN single point, 7 runs (spin-polarised, light settings): from 48 s (16 atoms, 120 k-points) to 89 s (32 atoms, 72 k-points) on 16 vCPUs, summing to 7.8 min.", "Our DFT code, r²SCAN single point with band energies (8 atoms, 720 k-points, bands at 510 k-points, spin-polarised): 49 s on 16 vCPUs (Intel Xeon).", "Our DFT code, r²SCAN single point with density of states (8 atoms, 180 k-points, 1,440-point k-mesh for the density of states, spin-polarised): 13 s on 16 vCPUs (Intel Xeon).", "Our DFT code, r²SCAN+SOC single point with density of states (8 atoms, 180 k-points, 1,440-point k-mesh for the density of states): 61 s on 16 vCPUs (AMD EPYC).", "Together these used 4.7 vCPU-hours."]}}